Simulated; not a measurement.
{"formula": "TaNb2Mn8Al", "space_group": "P3m1", "property": "Bader charges", "method": {"name": "r²SCAN, with Bader's analysis of the density", "program": "our DFT code", "known_error": "In our tests on over 100 crystals, our DFT code's and VASP's mean charges of an element differed by 0.01 e in the median, and by about 0.3 e at most, in perchlorates, where our DFT code's match a calculation with all the electrons."}, "notes": ["Sites are numbered by element in the order of the structure's list, and are given only where an element's atoms differ by 0.05 e or more.", "A Bader charge is not an oxidation state: in a salt it's usually smaller, and in an alloy it also counts how the atoms share the space.", "Our own script averages the atoms' charges, and gives any maximum of the density on a bond between two like atoms of a non-metal or metalloid to those atoms.", "Electrons between the atoms, as in an electride, count as an atom's unless the density has a maximum there.", "The values leave out spin–orbit coupling.", "The remaining notes are on the crystal's structure and ground state.", "A non-collinear magnetic order, of which none was calculated, may be lower.", "r²SCAN can give a metal moments that are too large, or that the real one lacks, and can choose the wrong order."], "caution": "The crystal's structure or ground state is in some doubt; see the notes after the results.", "structure": {"cell": {"a": 4.971, "c": 7.929}, "sites": [["Ta", "1a", 0, 0, 0], ["Nb", "1a", 0, 0, 0.3578], ["Nb", "1b", "1/3", "2/3", 0.8548], ["Mn", "1c", "2/3", "1/3", 0.4292], ["Mn", "1c", "2/3", "1/3", 0.9298], ["Mn", "3d", 0.4952, 0.5048, 0.1786], ["Mn", "3d", 0.8387, 0.1613, 0.6763], ["Al", "1b", "1/3", "2/3", 0.4904]], "relaxed_in": "r²SCAN", "starting_structure": "a calculated one, made by putting other elements into a structure from the Materials Project or the Crystallography Open Database and relaxing it with the learned potential PET-OMat"}, "values": {"mean_charges_e": {"Ta": 0.6, "Nb": 0.66, "Mn": -0.33, "Al": 0.69}, "charges_of_unlike_sites_e": {"Mn1": -0.4, "Mn2": -0.32, "Mn3": -0.32, "Mn4": -0.32}, "mean_basin_volumes_Å3": {"Ta": 16.5, "Nb": 15.9, "Mn": 13.6, "Al": 12.2}}, "ground_state": {"method": "r²SCAN", "program": "our DFT code", "energy_above_hull_meV_per_atom": 31, "magnetic_order": "antiferromagnetic"}, "notes_on_the_results": {"notes": ["The remaining notes are on the crystal's structure and ground state.", "In its magnetic order, a distortion strains the crystal by up to 1.3% and shifts atoms by up to 0.09 Å, which is averaged out in the structure that is given."]}, "run_times": {"this_property": ["Our DFT code, r²SCAN single point with Bader charges (24 atoms, 400 k-points, spin-polarised): 4.3 min on 16 vCPUs (AMD EPYC)."]}}